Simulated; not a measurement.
{"formula": "Ba2MgBr6", "space_group": "P2_1/c", "property": "orbital make-up of the electronic states", "method": {"name": "r²SCAN+rVV10, with Löwdin's projections of the states", "program": "our DFT code", "known_error": "In our tests on 61 crystals, our DFT code and VASP agreed within 0.05 eV on a centre and 1 point on a share nine times in ten, but another choice of orbitals often changes a share by 10 to 60% of itself, and typically moves a centre by 0.1 eV, or by 0.3 for an early metal's d and 0.7 for a metal's p."}, "notes": ["Our DFT code projects the states on free atoms' orbitals, made orthogonal by Löwdin's method, and our own script averages over energy, so counts and shares are approximate.", "A shell's centre is the mean energy of the middle 80% of its filled states, over all its element's atoms, and its marks are the means around their 10% and 90% points. Its count includes its share of the bonds, so a formally empty shell has one too.", "Energies are from the valence-band top, and states are counted down to −17 eV. A shell may have gaps between its marks, so its centre is a mean and needn't be a level. Weight in a distant band can pull a mark far out, and the centre too.", "The shares of the highest filled and the lowest empty state are means over any states that are degenerate with them. Those within 0.3 eV can differ, since a flatter band nearby can outweigh that state.", "The rest of the states lies in shells that aren't named, such as most elements' outer s, or in no orbital, as between the atoms. At the lowest empty state it is so large that the named shells are a poor description. Most metals' empty p shells aren't projected on, so their neighbours' counts and shares take in part of that weight.", "The empty d shell of Ba is projected on for the shares, and not for the counts.", "The d shell of Ba is wide enough to take in part of the neighbours' states, so its weight in the filled states can be too high.", "These states are calculated without spin–orbit coupling, which would split Ba 5p and Br 4p.", "The remaining notes are on the crystal's structure and ground state.", "The gap of a halide in r²SCAN+rVV10 is typically 25 to 35% too narrow, by our tests."], "values": {"filled_shells": {"Ba 5p": {"electrons_per_atom": 6.0, "centre_eV": -11.26, "lower_mark_eV": -11.7, "upper_mark_eV": -11.1}, "Br 4p": {"electrons_per_atom": 5.8, "centre_eV": -1.28, "lower_mark_eV": -2.5, "upper_mark_eV": -0.3}}, "shares_within_0.3_eV_of_the_valence_band_top_percent": {"Br 4p": 97, "Ba 5d": 2, "the rest": 1}, "shares_within_0.3_eV_of_the_conduction_band_bottom_percent": {"Ba 5d": 69, "Br 4p": 3, "the rest": 28}, "shares_of_the_highest_filled_state_percent": {"Br 4p": 98, "Ba 5d": 1, "the rest": 1}, "shares_of_the_lowest_empty_state_percent": {"Br 4p": 3, "Ba 5d": 3, "the rest": 94}}, "structure": {"cell": {"a": 6.942, "b": 8.222, "c": 12.094, "beta": 123.51}, "sites": [["Ba", "4e", 0.2854, 0.1036, 0.743], ["Mg", "2a", 0, 0, 0], ["Br", "4e", 0.1616, 0.019, 0.2538], ["Br", "4e", 0.2116, 0.7055, 0.0479], ["Br", "4e", 0.3678, 0.1673, 0.046]], "relaxed_in": "r²SCAN+rVV10", "starting_structure": "a calculated one from the Alexandria database"}, "ground_state": {"method": "r²SCAN+rVV10", "program": "our DFT code", "energy_above_hull_meV_per_atom": 7, "magnetic_order": "none"}, "notes_on_the_results": {"notes": ["The highest energy at which Ba 5p holds most of the states is −10.97 eV, and the next band begins 7.60 eV above that."]}, "run_times": {"this_property": ["Our DFT code, r²SCAN+rVV10 single point with density of states, 2 runs (18 atoms, 36 k-points, 336-point k-mesh for the density of states): 29 to 84 s each on 16 vCPUs.", "Of these, the runs added for the analysis of the shells (methods run: r²SCAN+rVV10) used 7.7 vCPU-minutes.", "Of these, the runs added for the analysis of the band edges (methods run: r²SCAN+rVV10) used 22 vCPU-minutes.", "A calculation may also rest on runs that weren't added for it."]}}